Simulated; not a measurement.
{"formula": "Na2CoGeO4", "space_group": "Pmn2_1", "property": "refractive index and optical absorption", "method": {"name": "r²SCAN+U by independent particles, moved to HSE06's gap, without excitons, local fields, phonons or spin–orbit coupling", "program": "dft", "known_error": "We have no test on magnets, and in our tests on 54 other crystals with direct gaps over 1.2 eV, it missed the refractive index measured below the gap by 3% on average."}, "notes": ["In a magnet one shift for all transitions is crude, and those within an ion's own shell, which colour many such crystals, are missing.", "The onsets share the error of HSE06's gap. In our tests on 44 magnetic insulators of 3d metals, HSE06 missed the measured gap, mostly an edge of absorption, by 0.7 eV on average, and was usually too wide.", "The remaining notes are on the crystal's structure and ground state.", "A real form can lie above another if it is made at high pressure or temperature. DFT can also misrank two forms, as r²SCAN puts rutile above anatase, and hcp Co above bcc.", "In our tests on oxides, the gap in r²SCAN with a U missed measured ones by 0.5 eV on average, and was about as often too wide as too narrow.", "r²SCAN+U can choose the wrong magnetic order, or give one to a crystal that really has none."], "caution": "Some of these results are doubtful; see the notes after them.", "structure": {"cell": {"a": 6.395, "b": 6.217, "c": 5.347}, "sites": [["Na", "4b", 0.2466, 0.1638, 0], ["Co", "2a", 0, 0.353, 0.491], ["Ge", "2a", 0, 0.655, 0.9861], ["O", "2a", 0, 0.3991, 0.1241], ["O", "2a", 0, 0.6313, 0.6589], ["O", "4b", 0.2285, 0.8018, 0.0692]], "relaxed_in": "r²SCAN+U (U = 2.3 eV on Co)", "starting_structure": "a calculated one from the Materials Project"}, "values": {"refractive_index_at_long_wavelengths": 1.69, "electronic_permittivity": 2.86, "refractive_index_at_589_nm": 1.72, "refractive_index_at_589_nm_by_polarisation": {"along a": 1.74, "along b": 1.71, "along c": 1.72}, "birefringence_at_long_wavelengths": 0.026, "birefringence_at_589_nm": 0.031, "abbe_number": 31, "onset_of_direct_absorption_at_1_per_μm_eV": 4.11, "onset_above_band_gap_eV": 0.91, "onset_of_direct_absorption_at_10_per_μm_eV": 4.83, "direct_absorption_at_589_nm_per_μm": 0, "efficiency_of_an_ideal_solar_cell_0.5_μm_thick_by_direct_absorption_percent": 0.1}, "ground_state": {"method": "r²SCAN+U", "program": "dft", "energy_above_hull_meV_per_atom": 28, "magnetic_order": "antiferromagnetic"}, "notes_on_the_results": {"notes": ["Every transition is moved up by 0.92 eV, which makes the least direct gap 3.20 eV, as in HSE06. That is also its band gap.", "The transition across r²SCAN+U's least direct gap is forbidden or nearly so: its Kane energy 2|p|²/m is under 0.01 eV. The first transition at that point whose mean Kane energy is 1 eV or more lies 1.04 eV higher.", "Direct absorption that is under 1 per μm, but can still matter in a thick piece, begins at the least direct gap of 3.20 eV.", "Some polarisation reaches 1 per μm at 4.07 eV, and at 4.21 eV all of them do, a spread of 0.14 eV. By axis, it is first reached at 4.21 eV along a, 4.16 eV along b and 4.07 eV along c.", "Up to 10 eV, the mean ε₂, smoothed, has a peak of 2.2 at 7.9 eV.", "Sunlight (AM1.5G) offers 1.1 mA/cm² above the band gap of 3.20 eV, of which a film 500 nm thick on a mirror, with no reflection at its front, absorbs 0.0. With only the radiative loss of a perfect absorber with that gap, a film's efficiency would be 0.1%.", "The order of its spins splits polarisations that the given structure makes alike, so the spread of the onsets is unsure, and the birefringence may owe something to that order.", "The remaining notes are on the crystal's structure and ground state.", "The crystal lies 28 meV per atom above another structure of this formula, a measured one (COD 1530341) in space group Pc."]}, "run_times": {"this_property": ["HSE06 single point (32 atoms, 16 k-points, spin-polarised): 48 s on 16 vCPUs (AMD EPYC).", "r²SCAN+U single point with independent-particle optics, 2 runs (32 atoms, 90 k-points, spin-polarised): 1.9 min (1 k-point for the optics, 65 empty bands) and 30 min (113 empty bands) on 16 vCPUs (AMD EPYC).", "Together these used 8.7 vCPU-hours."]}}